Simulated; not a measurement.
{"formula": "Cd2SiAs4", "space_group": "Pnma", "property": "relaxed structure and formation energy", "method": {"name": "r²SCAN", "program": "dft", "known_error": "On compounds other than oxides and halides in our tests, it missed measured formation enthalpies by 0.06 eV per atom and volumes by 1.6% on average. Its competing phases and elements may have used any of our builds. Put on one zero, their energies agreed within 0.13 meV per atom in nine of ten, but about one magnetic run in fifty ended in another state."}, "notes": ["A learned potential took the relaxation's first steps, and DFT finished it. No distortion of lower symmetry was looked for, except any that an order of spins or orbitals brings, so the crystal may be unstable against one.", "The hull is built from a list of measured and predicted phases of these elements, in the same method. Most of those were relaxed by a learned potential and then loosely by DFT, which in a few left the potential's cell as it was.", "A label such as As1 counts that element's sites, in the structure's order.", "The formation energy is relative to hcp Cd, diamond Si and black As (not its usual form).", "Our list of phases has no other structure of this formula, so none was compared."], "caution": "Some of these results are doubtful; see the notes after them.", "structure": {"cell": {"a": 7.279, "b": 7.362, "c": 12.652}, "sites": [["Cd", "8d", 0.0986, 0.0158, 0.13], ["Si", "4c", 0.4187, 0.25, 0.9195], ["As", "4c", 0.1049, 0.25, 0.9625], ["As", "4c", 0.1099, 0.25, 0.4264], ["As", "8d", 0.0389, -0.005, 0.673]], "relaxed_in": "r²SCAN", "before_relaxation": {"source": "a guess, made by putting other elements into another crystal's structure, and relaxing or resizing it with learned potentials", "space_group": "Pnma", "cell": {"a": 7.263, "b": 7.402, "c": 12.611}, "sites": [["Cd", "8d", 0.1, 0.0041, 0.1304], ["Si", "4c", 0.4183, 0.25, 0.9234], ["As", "4c", 0.1045, 0.25, 0.9699], ["As", "4c", 0.1108, 0.25, 0.4232], ["As", "8d", 0.0379, 0.0005, 0.673]]}}, "values": {"formation_energy_eV_per_atom": -0.174, "energy_above_hull_meV_per_atom": 6, "cohesive_energy_eV_per_atom": 2.79, "band_gap_eV": 0.51, "gap_is_direct": false, "least_direct_gap_eV": 0.89, "density_g_per_cm3": 5.41, "volume_Å3_per_atom": 24.22, "magnetic_order": "none", "dimensions_of_bonding": 3, "is_polar": false, "nearest_neighbours_Å": {"Si–As": 2.35, "Cd–As": 2.69}, "neighbours": {"Cd": "4 As at 2.69 to 2.73 Å and 1 Cd at 3.45 Å [CdAs₄, with angles of 97 to 138°]", "Si": "4 As (1 at 2.35, 2 at 2.38 and 1 at 2.39 Å) [SiAs₄ tetrahedron, angles 101 to 118°]", "As1": "1 Si at 2.35 Å and 4 Cd (2 at 2.72 and 2 at 2.73 Å)", "As2": "1 Si at 2.39 Å and 2 As at 2.45 Å", "As3": "1 Si at 2.38 Å, 1 As at 2.45 Å and 2 Cd at 2.69 and 2.70 Å"}, "shortest_distances_of_other_pairs_Å": {"Cd–Si": 3.94}, "lowest_mixture_of_other_formulas": [{"formula": "CdSiAs2", "space_group": "I-42d", "share_of_atoms": 0.571, "formation_energy_eV_per_atom": -0.204, "structure_is_from": "the Materials Project"}, {"formula": "CdAs2", "space_group": "I4_122", "share_of_atoms": 0.429, "formation_energy_eV_per_atom": -0.149, "structure_is_from": "the Materials Project"}], "energy_above_that_mixture_meV_per_atom": 6}, "notes_on_the_results": {"notes": ["With a gap as narrow as this crystal's, r²SCAN can put the wrong valley lowest, as it does in Ge.", "Through its 4 As, Cd shares an edge with 1 Cd, and corners with 6 Cd (Cd–As–Cd 78 to 141°) and 4 Si. Through its 4 As, Si shares corners with 8 Cd.", "The relaxed crystal is itself among the listed phases, one built by analogy with a form of Cd₂GeAs₄.", "No moments survive from a start with parallel spins.", "The band gap is indirect, from Γ to a point near k = (0.29, 0, 0.47). The least direct gap lies at a point near k = (0, 0, 0.28). Here k is in the reciprocal axes of the conventional cell.", "At its size, the gap in r²SCAN is typically 20 to 40% too narrow, by our tests, and can be under half the real one."]}, "run_times": {"relaxation_and_ground_state": ["The learned potential PET-MAD, first guess at the structure, which DFT may not use (28 atoms): 14 s on 4 vCPUs (AMD EPYC).", "r²SCAN single point (28 atoms, 18 k-points, spin-polarised): 65 s on 4 vCPUs (AMD EPYC).", "r²SCAN single point, 2 runs (28 atoms): 20 s (75 k-points) and 28 s (64 k-points) on 16 vCPUs (AMD EPYC).", "r²SCAN relaxation (28 atoms, 36 k-points, 7 steps): 33 s on 16 vCPUs (AMD EPYC).", "r²SCAN single point with band energies, 4 runs (28 atoms, 36 k-points): from 26 s (bands at 28 k-points) to 44 s (bands at 73 k-points) on 16 vCPUs (AMD EPYC), summing to 2.1 min.", "Together these used 60 vCPU-minutes."]}}